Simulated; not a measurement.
{"formula": "FeO", "space_group": "C2/c", "property": "surface energy and band edges", "of": {"face": "(1 1 1)", "termination": "O, with 2 Fe at 0.10 Å beneath it as cut"}, "method": {"name": "r²SCAN+U (U = 2.5 eV on Fe) on a slab, with HSE06 for the band edges that are marked so", "program": "dft", "known_error": "Magnets with a gap are untested, and on ten faces of other crystals ionisation energies were on average 0.8 eV too low in r²SCAN and 0.4 eV off in HSE06, and up to 1.7 and 1.1 too low. No slab in those tests had a U."}, "notes": ["Those differ slightly, which adds to the error of any difference between the runs, and can by itself fail a check.", "The slab was started in the crystal's magnetic order, and no other was tried at the face.", "The band edges are the crystal's own, and leave out the face's states in the gap.", "The moments are sizes, for each element's outermost atoms, however deep those lie. Each is within a sphere whose radius is about 0.4 of its atom's shortest bond, so a change in that bond at the face changes the value by that alone.", "The cut breaks 20.8 Fe–O (2.05 to 2.25 Å) bonds per nm², for the two new faces together.", "The slab is bare and stoichiometric. A learned potential (PET-OMat) chose its cut and starting positions, from which r²SCAN+U relaxed it, with its middle held. A reconstruction may have been missed.", "The remaining notes are on the crystal's structure and ground state.", "In our tests on oxides, the gap in r²SCAN with a U missed measured ones by 0.5 eV on average, and was about as often too wide as too narrow.", "r²SCAN+U can choose the wrong magnetic order, or give one to a crystal that really has none.", "With a U, an order of the d orbitals can distort a crystal far more than it really does."], "caution": "Some of these results are doubtful; see the notes after them.", "structure": {"cell": {"a": 5.416, "b": 3.06, "c": 5.362, "beta": 112.07}, "sites": [["Fe", "4c", 0.25, 0.25, 0], ["O", "4e", 0, 0.2037, 0.25]], "relaxed_in": "r²SCAN+U (U = 2.5 eV on Fe)", "starting_structure": "a calculated one from the Materials Project", "slab": {"atoms": 64, "thickness_A": 17.2, "surface_cell": {"a": 6.22, "b": 6.17, "gamma": 87.7}}}, "values": {"surface_energy_J_per_m2": 0.87, "ionisation_energy_eV": 3.97, "electron_affinity_eV": 2.18, "ionisation_energy_hse06_eV": 4.04, "electron_affinity_hse06_eV": 1.79, "gap_at_face_eV": 1.44, "empty_surface_states_below_conduction_bottom_eV": 0.35, "tensile_surface_stress_averaged_over_directions_N_per_m": 2.3, "outer_atoms_move_out_from_slab_middle_A": {"O": 0.0}, "moment_within_spheres_of_topmost_atoms_μB": {"Fe": 3.31}, "their_moment_within_spheres_in_the_crystal_μB": {"Fe": 3.39}}, "ground_state": {"method": "r²SCAN+U", "program": "dft", "energy_above_hull_meV_per_atom": 10, "magnetic_order": "antiferromagnetic"}, "notes_on_the_results": {"notes": ["In HSE06 the crystal and the slab may have their open shells in different states, so its band edges are less sure.", "In the slab's middle, the orbitals that have a U started from the crystal's own filling. Near its faces they went on from a thinner slab's, which had started from that too. The free atoms were slightly shaken. Some or all of the outer Fe ions ended in another filling than the crystal's. The outer ions' other fillings weren't searched, and one may lie lower.", "The remaining notes are on the crystal's structure and ground state.", "The crystal's relaxation began in space group C2/m with 4 atoms in the primitive cell, and didn't keep that symmetry.", "The lowest calculated mixture of competing phases rests on the fitted energy of Fe, with which that metal's compounds are usually off by 0.1 eV for each of its atoms, and seldom by over 0.3. Alloys and other metal-rich compounds of Fe are left out in r²SCAN+U, and one of them might lower the mixture."]}, "run_times": {"this_property": ["The learned potential PET-OMat, first guess at the structure, which DFT may not use (8 atoms): 9 s on 4 vCPUs (Intel Xeon).", "The learned potential PET-OMat, screening and relaxations of candidate slabs, 3 runs (at most 96 atoms): from 31 s (1 face) to 2.5 min (14 faces) on 16 vCPUs (AMD EPYC), summing to 3.7 min.", "r²SCAN+U relaxation in a fixed cell, 8 runs (spin-polarised): from 17 s (8 atoms, 160 k-points, 5 steps) to 2.6 min (64 atoms, 9 k-points, cell with vacuum, 6 steps) on 16 vCPUs (AMD EPYC), summing to 8.6 min.", "r²SCAN+U single point, 4 runs (spin-polarised): from 9 s (8 atoms, 160 k-points) to 31 s (24 atoms, 8 k-points, cell with vacuum) on 4 vCPUs (AMD EPYC), summing to 63 s.", "r²SCAN+U single point, 8 runs (spin-polarised, cell with vacuum): from 15 s (40 atoms, 4 k-points) to 88 s (64 atoms, 16 k-points) on 16 vCPUs, summing to 6.2 min.", "r²SCAN+U single point with band energies, 3 runs (spin-polarised, cell with vacuum): from 1.8 min (40 atoms, 28 k-points, bands at 38 k-points) to 2.8 min (64 atoms, 16 k-points, bands at 20 k-points) on 16 vCPUs (AMD EPYC), summing to 6.8 min.", "r²SCAN+U single point with band energies (8 atoms, 84 k-points, bands at 1 k-point, spin-polarised): 9 s on 4 vCPUs (AMD EPYC).", "HSE06 single point with band energies (8 atoms, 84 k-points, bands at 1 k-point, spin-polarised): 14 s on 16 vCPUs (AMD EPYC).", "PBEsol+U single point, 2 runs (8 atoms, 45 k-points, spin-polarised): 3 to 5 s each on 4 vCPUs (AMD EPYC 9R45).", "PBEsol+U search for the lowest filling of the orbitals (8 atoms, 45 k-points, spin-polarised, light settings): 3 s on 4 vCPUs (AMD EPYC).", "HSE06 single point with band energies (8 atoms, 84 k-points, bands at 1 k-point, spin-polarised): 65 s on 16 vCPUs (AMD EPYC).", "HSE06 single point, with its SCF unconverged, 3 runs (spin-polarised, cell with vacuum): from 82 s (24 atoms, 8 k-points) to 4.9 min (40 atoms, 4 k-points) on 16 vCPUs (AMD EPYC), summing to 10 min.", "HSE06 single point, 3 runs (spin-polarised, cell with vacuum): from 10 min (24 atoms, 8 k-points) to 45 min (40 atoms, 4 k-points) on 16 vCPUs (AMD EPYC), summing to 97 min.", "r²SCAN+U relaxation in a fixed cell, with its SCF unconverged (40 atoms, 9 k-points, spin-polarised, cell with vacuum): 5.3 min on 16 vCPUs (AMD EPYC).", "r²SCAN+U relaxation in a fixed cell (40 atoms, 9 k-points, spin-polarised, cell with vacuum, 6 steps): 28 min on 16 vCPUs (AMD EPYC).", "Together these used 45 vCPU-hours.", "These runs were for 3 cuts of its faces together."]}}